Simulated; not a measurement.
{"formula": "GeSi", "space_group": "F-43m", "property": "a dopant's or impurity's charge states, levels and formation energy", "of": {"defect": "interstitial N"}, "series": ["Guests between the atoms in GeSi (F-43m)", "N between the atoms in different crystals"], "results": {"r²SCAN": {"method": {"name": "r²SCAN supercell at one k-point, searched from several starting structures in PBEsol, corrected for its size, and set against HSE06's band edges, with the energies of the states that are stable or nearly so from a larger supercell of 128 atoms at four k-points", "program": "VASP 6.6.1 for the supercells and the alignment of the band edges, and our DFT code for the host's permittivities, gap in HSE06 and competing phases, with our own scripts for the search, the relaxations and the size correction", "known_error": "As it's run here, against 10 measured levels of interstitials (all in Si or Ge), this method was 0.08 eV off on average, or 7% of the gap (18% at worst), where guessing mid-gap is 27% off. Any that it didn't find in the gap (2) count as at its edge. That passed our mark. The tests of the method as it's run here weren't blind: the calculation, and our rules for which values count, were refined after results on those cases had been seen, though nothing was fitted to them. Formation energies were checked only for 8 interstitial 3d metals in Si, and were 0.43 eV (16%) from measured ones on average, and mostly too low.", "formation_energies": "They are VASP's, all raised by 0.09 eV, which is our DFT code's difference from it on single points at a charge of 0, each with its own elements. That is because VASP's PAW files here are lighter."}, "values": {"host_band_gap_in_HSE06_eV": 1.09, "stable_charges": [1, 0, -1], "transition_levels": [{"charges": "+1/0", "above_valence_band_eV": 0.32, "below_conduction_band_eV": 0.77}, {"charges": "0/-1", "above_valence_band_eV": 0.64, "below_conduction_band_eV": 0.46}], "formation_energy_with_fermi_level_at_valence_band_top_eV": {"+1": 3.64, "0": 3.96, "-1": 4.6}, "formation_energy_with_fermi_level_in_mid_gap_eV": 3.96, "growth_for_these_energies": {"favours_the_defect": "most", "chemical_potentials_from_elements_at_0_K_eV": {"N": -2.23}, "in_equilibrium_with": ["the phases into which the crystal would decompose, in its place", "elemental Si", "solid Si₃N₄ from the Materials Project"]}, "unpaired_electrons": {"+1": 0, "0": 1, "-1": 0}}, "bader_charges": {"method": "Bader's partition of r²SCAN's density in our DFT code, on VASP's structures and spins, in units of e. They are usually much smaller than formal charges.", "by_the_cell's_charge": {"+1": {"guest": -2.16, "nearest_neighbours": [{"element": "Ge", "count": 1, "mean_charge": 0.06, "in_the_perfect_crystal": -0.35}, {"element": "Si", "count": 2, "mean_charge": 1.09, "in_the_perfect_crystal": 0.35}]}, "0": {"guest": -2.17, "nearest_neighbours": [{"element": "Ge", "count": 1, "mean_charge": 0.03, "in_the_perfect_crystal": -0.35}, {"element": "Si", "count": 2, "mean_charge": 1.16, "in_the_perfect_crystal": 0.35}]}, "−1": {"guest": -2.14, "nearest_neighbours": [{"element": "Ge", "count": 1, "mean_charge": -0.04, "in_the_perfect_crystal": -0.35}, {"element": "Si", "count": 2, "mean_charge": 1.22, "in_the_perfect_crystal": 0.35}]}}}, "second_code": {"method": "Our DFT code repeated the stable states in r²SCAN as single points on VASP's structures and spins, with its own PAW files and its own energies of the elements. It then searched each for a lower electronic state, with the spin free and the atoms held. The structures, the band edges, any change in a larger supercell and any hydrogen-like estimate are taken from the first calculation, so those aren't checked.", "levels_above_valence_band": {"(+1/0)": {"VASP_eV": 0.32, "dft_eV": 0.33, "difference_as_percent_of_the_gap": 0.5}, "(0/−1)": {"VASP_eV": 0.64, "dft_eV": 0.63, "difference_as_percent_of_the_gap": -0.4}}, "formation_energy_from_the_elements_in_mid_gap": {"VASP_eV": 1.64, "dft_eV": 1.73, "difference_as_percent": 5.6}, "search_by_charge": {"+1": "It found no state more than 0.05 eV lower.", "0": "It found no state more than 0.05 eV lower.", "−1": "It found no state more than 0.05 eV lower."}}, "g0w0": {"method": "Our DFT code ran G₀W₀ from r²SCAN, without spin–orbit coupling, on the host's own cell, with a k-mesh of 4×4×4, and on the defect's closed shells, with the supercell's 54 sites and one k-point. A closed shell's quasiparticle gives the level with the atoms held, and our own code corrects that for the cell's size, taking its charge as a point. VASP's energy of the relaxation that follows is added where an electron leaves, and subtracted where one arrives. A level that takes several electrons at once is the mean of its steps. These levels weren't converged in the cell's size or checked against measurements, and a d or f level can depend strongly on the functional from which G₀W₀ starts.", "host's_gap_eV": 1.18, "levels": {"(+1/0)": {"r²SCAN's_level_as_percent_of_HSE06's_gap": 29, "G₀W₀'s_level_above_its_valence_band_eV": 0.43, "as_percent_of_its_gap": 36, "steps": [{"from_charge": 1, "to_charge": 0, "G₀W₀'s_level_with_the_atoms_held_eV": 0.77, "r²SCAN's_relaxation_energy_eV": 0.28, "change_in_a_larger_supercell_eV": -0.06}]}, "(0/−1)": {"r²SCAN's_level_as_percent_of_HSE06's_gap": 58, "G₀W₀'s_level_above_its_valence_band_eV": 0.65, "as_percent_of_its_gap": 55, "steps": [{"from_charge": -1, "to_charge": 0, "G₀W₀'s_level_with_the_atoms_held_eV": 0.41, "r²SCAN's_relaxation_energy_eV": 0.2, "change_in_a_larger_supercell_eV": 0.04}]}}}}, "HSE06": {"method": {"name": "HSE06 supercell at one k-point, with the atoms relaxed from where r²SCAN left them after a search in PBEsol, and corrected for its size, with r²SCAN's changes of energy in a larger supercell of 128 atoms at four k-points", "program": "Our DFT code, after the semilocal runs in VASP 6.6.1, with our own scripts for the search, the relaxations and the size correction", "known_error": "As it's run here, against 9 measured levels of interstitials (all in Si or Ge), this method was 0.13 eV off on average, or 12% of the gap (28% at worst), where guessing mid-gap is 26% off. Any that it didn't find in the gap (2) count as at its edge. That missed our pass mark, since it lacked over a fifth of the levels. It gave no value for 1 more. The tests of the method as it's run here weren't blind: the calculation, and our rules for which values count, were refined after results on those cases had been seen, though nothing was fitted to them."}, "values": {"host_band_gap_eV": 1.09, "stable_charges": [1, 0, -1], "transition_levels": [{"charges": "+1/0", "above_valence_band_eV": 0.35, "below_conduction_band_eV": 0.74}, {"charges": "0/-1", "above_valence_band_eV": 0.62, "below_conduction_band_eV": 0.47}], "capture_of_a_carrier": {"check_of_the_relaxation_energy": {"method": "r²SCAN in VASP, on its own structures, corrected for each cell's size", "in_the_first_supercell_at_one_k_point_eV": 0.2, "in_128_atoms_with_four_k_points_eV": 0.25}, "charge_before": -1, "captures": "hole", "zero_phonon_line_eV": 0.62, "relaxation_energy_eV": 0.3, "mean_phonon_energy_meV": 35, "huang_rhys_factor": 8.6, "classical_barrier_to_nonradiative_capture_eV": 0.09, "emission_peak_if_radiative_eV": 0.32, "emission_width_at_300_K_eV": 0.31}}}, "DD-RSH-CAM": {"method": {"name": "DD-RSH-CAM supercell at one k-point, with the atoms relaxed from where r²SCAN left them after a search in PBEsol, and corrected for its size, with r²SCAN's changes of energy in a larger supercell of 128 atoms at four k-points", "program": "Our DFT code, after the semilocal runs in VASP 6.6.1, with our own scripts for the search, the relaxations and the size correction", "known_error": "As it's run here, against 9 measured levels of interstitials (all in Si or Ge), this method was 0.23 eV off on average, or 20% of the gap (54% at worst), and mostly too high, where guessing mid-gap is 26% off. Any that it didn't find in the gap (2) count as at its edge. That missed our pass mark, since it lacked over a fifth of the levels. It gave no value for 1 more. The tests of the method as it's run here weren't blind: the calculation, and our rules for which values count, were refined after results on those cases had been seen, though nothing was fitted to them."}, "values": {"host_band_gap_eV": 1.01, "stable_charges": [1, 0, -1], "transition_levels": [{"charges": "+1/0", "above_valence_band_eV": 0.33, "below_conduction_band_eV": 0.68}, {"charges": "0/-1", "above_valence_band_eV": 0.59, "below_conduction_band_eV": 0.41}], "capture_of_a_carrier": {"check_of_the_relaxation_energy": {"method": "r²SCAN in VASP, on its own structures, corrected for each cell's size", "in_the_first_supercell_at_one_k_point_eV": 0.2, "in_128_atoms_with_four_k_points_eV": 0.25}, "charge_before": -1, "captures": "hole", "zero_phonon_line_eV": 0.59, "relaxation_energy_eV": 0.27, "mean_phonon_energy_meV": 34, "huang_rhys_factor": 7.8, "classical_barrier_to_nonradiative_capture_eV": 0.1, "emission_peak_if_radiative_eV": 0.33, "emission_width_at_300_K_eV": 0.29}}}}, "formation_energy_from_the_elements_in_mid_gap": {"about": "The guest comes from its element at 0 K, and any atom that it replaces returns to its own, so no compound limits their chemical potentials. The Fermi level is in the middle of HSE06's gap, and each method has its own lowest charge there. The elements have r²SCAN's structures and magnetic orders in each method, but for weak moments and moves worth under 0.05 eV, and any change that r²SCAN found in a larger supercell is added in each. Unless it's noted otherwise, the r²SCAN and rev-vdW-DF2 values are VASP's, shifted by our DFT code's difference from it on single points in r²SCAN. The HSE06 value comes from the same code and supercells as its levels, with no dispersion forces. The rev-vdW-DF2 value comes from single points in VASP on r²SCAN's structures and spins, at each charge within 0.5 eV of the lowest in r²SCAN. HSE06's and rev-vdW-DF2's formation energies haven't been checked against measurements.", "r²SCAN": {"program": "VASP, shifted towards our DFT code", "charge": 0, "energy_eV": 1.73}, "HSE06": {"program": "our DFT code", "charge": 0, "energy_eV": 2.0, "by_charge_with_fermi_level_at_valence_band_top_eV": {"+1": 1.64, "0": 2.0, "−1": 2.62}}, "rev-vdW-DF2": {"program": "VASP, shifted towards our DFT code", "charge": 0, "energy_eV": 1.57}, "agreement": {"on_the_sign": "they agree", "spread_eV": 0.43, "spread_as_percent_of_the_mean_size": 24}}, "explaining_quantities": {"about": "These are for the first supercell, and the charges that came out stable, except those whose energy is only an estimate. Each functional relaxes from the last one's structure, and stops once it's predicted to gain under 8 meV more (16 in r²SCAN, after its first step), so distances may be a few hundredths of an Å off its own minimum, or still the last one's. One k-point can split bonds that should be equal, by as much as 6% for a soft centre in a narrow gap, and so a splitting of that size doesn't show a real distortion. A guest's move off its site may be false too. Orbitals are Kohn–Sham ones at the supercell's one k-point, which misses the band edges, and count from that functional's own valence-band top with no correction for the cell's charge, so they aren't transition levels. The nearest atoms needn't all be bonded.", "host_band_edges_on_r²SCAN's_structure_with_the_mean_potentials_aligned": {"r²SCAN": {"valence_band_top_eV": 0.0, "conduction_band_bottom_eV": 0.78}, "HSE06": {"valence_band_top_eV": -0.21, "conduction_band_bottom_eV": 0.89}}, "host_static_permittivity_in_r²SCAN_principal_values": [13.0, 13.0, 13.0], "r²SCAN": {"moments_and_shares": "within VASP's atomic spheres", "by_charge": {"+1": {"nearest_atoms_Å": {"Si": [1.74, 1.74], "Ge": [1.87, 3.27]}, "largest_move_of_a_host_atom_Å": 0.74, "the_cell's_moment_μB": 0, "highest_filled_orbital": {"eV": -0.42, "percent_on_the_guest": 1}, "lowest_empty_orbital": {"eV": 0.61, "percent_on_the_guest": 2}}, "0": {"nearest_atoms_Å": {"Si": [1.72, 1.74], "Ge": [1.91, 3.21]}, "largest_move_of_a_host_atom_Å": 0.82, "the_cell's_moment_μB": 1, "moment_on_the_guest_μB": 0.03, "highest_filled_orbital": {"eV": 0.05, "percent_on_the_guest": 3}, "lowest_empty_orbital": {"eV": 0.56, "percent_on_the_guest": 5}}, "-1": {"nearest_atoms_Å": {"Si": [1.7, 1.77], "Ge": [1.91, 3.18]}, "largest_move_of_a_host_atom_Å": 0.82, "the_cell's_moment_μB": 0, "highest_filled_orbital": {"eV": 0.11, "percent_on_the_guest": 5}, "lowest_empty_orbital": {"eV": 1.27, "percent_on_the_guest": 0}}}}, "HSE06": {"moments_and_shares": "Hirshfeld's and Voronoi's, in our DFT code", "by_charge": {"+1": {"nearest_atoms_Å": {"Si": [1.74, 1.74], "Ge": [1.86, 3.28]}, "largest_move_of_a_host_atom_Å": 0.73, "the_cell's_moment_μB": 0, "highest_filled_orbital": {"eV": -0.48, "percent_on_the_guest": 1}, "lowest_empty_orbital": {"eV": 0.98, "percent_on_the_guest": 3}}, "0": {"nearest_atoms_Å": {"Si": [1.72, 1.74], "Ge": [1.89, 3.22]}, "largest_move_of_a_host_atom_Å": 0.81, "the_cell's_moment_μB": 1, "moment_on_the_guest_μB": 0.04, "highest_filled_orbital": {"eV": 0.05, "percent_on_the_guest": 3}, "lowest_empty_orbital": {"eV": 0.89, "percent_on_the_guest": 3}}, "-1": {"nearest_atoms_Å": {"Si": [1.7, 1.77], "Ge": [1.9, 3.19]}, "largest_move_of_a_host_atom_Å": 0.81, "the_cell's_moment_μB": 0, "highest_filled_orbital": {"eV": 0.04, "percent_on_the_guest": 4}, "lowest_empty_orbital": {"eV": 1.62, "percent_on_the_guest": 0}}}}, "DD-RSH-CAM": {"moments_and_shares": "Hirshfeld's and Voronoi's, in our DFT code", "by_charge": {"+1": {"nearest_atoms_Å": {"Si": [1.73, 1.73], "Ge": [1.86, 3.27]}, "largest_move_of_a_host_atom_Å": 0.73, "the_cell's_moment_μB": 0, "highest_filled_orbital": {"eV": -0.46, "percent_on_the_guest": 1}, "lowest_empty_orbital": {"eV": 0.96, "percent_on_the_guest": 2}}, "0": {"nearest_atoms_Å": {"Si": [1.71, 1.74], "Ge": [1.89, 3.22]}, "largest_move_of_a_host_atom_Å": 0.81, "the_cell's_moment_μB": 1, "moment_on_the_guest_μB": 0.04, "highest_filled_orbital": {"eV": 0.05, "percent_on_the_guest": 3}, "lowest_empty_orbital": {"eV": 0.81, "percent_on_the_guest": 3}}, "-1": {"nearest_atoms_Å": {"Si": [1.69, 1.76], "Ge": [1.88, 3.19]}, "largest_move_of_a_host_atom_Å": 0.8, "the_cell's_moment_μB": 0, "highest_filled_orbital": {"eV": 0.04, "percent_on_the_guest": 4}, "lowest_empty_orbital": {"eV": 1.52, "percent_on_the_guest": 0}}}}}, "structure": {"host": {"relaxed_in": "r²SCAN", "relaxed_by": "our DFT code", "cell": {"a": 5.547}, "sites": [["Ge", "4a", 0, 0, 0], ["Si", "4c", 0.25, 0.25, 0.25]], "starting_structure": "a calculated one from the Materials Project"}, "defect_in_r²SCAN": {"supercell_vectors_Å": [[-8.32, 0.0, 8.32], [0.0, 8.32, 8.32], [-8.32, 8.32, 0.0]], "the_16_nearest_atoms_from_the_guest_by_charge_Å": {"+1": [["Si", 1.18, -0.5, -1.17], ["Si", -1.18, -0.5, 1.18], ["Ge", 0.0, 1.87, -0.01], ["Ge", -2.78, -1.71, -0.06], ["Ge", -0.06, -1.71, -2.79], ["Ge", 0.06, -1.7, 2.79], ["Ge", 2.8, -1.71, 0.07], ["Si", 1.53, 2.72, 1.53], ["Si", -1.53, 2.72, -1.53], ["Si", -1.42, -3.13, -1.42], ["Si", 1.43, -3.12, 1.43], ["Ge", -2.63, 1.08, 2.64], ["Ge", 2.64, 1.08, -2.63], ["Ge", -2.78, 1.11, -2.78], ["Ge", 2.78, 1.11, 2.78], ["Si", -4.15, -0.26, -1.38]], "0": [["Si", -1.16, -0.45, 1.18], ["Si", 1.2, -0.45, -1.18], ["Ge", 0.38, 1.83, -0.35], ["Ge", -2.72, -1.69, -0.08], ["Ge", 0.11, -1.68, 2.75], ["Ge", 0.01, -1.68, -2.82], ["Ge", 2.84, -1.68, 0.02], ["Si", -1.42, 2.74, -1.54], ["Si", 1.56, 2.73, 1.45], ["Si", -1.37, -3.11, -1.46], ["Si", 1.49, -3.1, 1.4], ["Ge", -2.57, 1.07, 2.6], ["Ge", 2.69, 1.06, -2.67], ["Ge", -2.7, 1.15, -2.8], ["Ge", 2.84, 1.15, 2.73], ["Si", -4.08, -0.24, -1.42]], "-1": [["Si", 1.18, -0.45, -1.14], ["Si", -1.21, -0.33, 1.25], ["Ge", -0.44, 1.79, 0.5], ["Ge", -0.1, -1.7, -2.69], ["Ge", 2.73, -1.69, 0.15], ["Ge", -2.82, -1.64, 0.09], ["Ge", -0.04, -1.63, 2.87], ["Si", -1.52, 2.74, -1.34], ["Si", 1.4, 2.73, 1.56], ["Si", -1.5, -3.08, -1.32], ["Si", 1.36, -3.07, 1.54], ["Ge", 2.52, 1.09, -2.48], ["Ge", -2.82, 1.18, -2.63], ["Ge", -2.79, 0.94, 2.83], ["Ge", 2.69, 1.18, 2.88], ["Si", -1.45, -0.23, -4.02]]}}}, "notes": {"on all the methods": ["Charges from +1 to −3 were calculated, in a supercell of 54 atoms whose images lie 11.8 Å apart. There, at one mean-value k-point, away from Γ, VASP relaxed 66 defect structures with PBEsol, and then, with r²SCAN, the best at each charge that the defect held. A relaxation stops, often at its first step in the second functional, once it is predicted to gain under 4 meV more in the first or 8 meV in the second (16 after its first step), and that gain is counted. One that runs out of steps may have up to 50 meV left. The size correction (after Kumagai and Oba) uses a static permittivity of 13.0. Of the structures in PBEsol, 36 began from random places, at charges of +1, 0 and −1, and eight of these came to no usable end. Where PBEsol left other forms near the best there, the lowest few were relaxed in r²SCAN too. Last, three in PBEsol began from the best structure of a nearby charge. That stage found no clearly lower state that is counted.", "Only its likeliest places and some random ones were calculated, so a lower one may have been missed.", "A guest that takes a host atom's site, and leaves that atom between the others, can count as this defect too, but the search often misses such forms. The values aren't compared with those of the two as separate defects, which may cost less.", "Only the nearest neighbours are listed, so longer bonds may be left out.", "Every value leaves out spin–orbit coupling, which in r²SCAN narrows the host's gap by 0.06 eV (7%).", "The host was relaxed with its symmetry kept. On a coarser k-mesh that both codes took, VASP's gap with the supercell's PAW files differs from our DFT code's in HSE06 by +0.009 eV (+0.9%), and in DD-RSH-CAM by +0.058 eV (+5.8%). The conduction-band bottom is set by our DFT code's gap, so depths below it from VASP's cells would change by as much against VASP's own.", "DD-RSH-CAM's share of exact exchange comes from the electronic permittivity in r²SCAN, and wasn't made self-consistent. Fitted to the screening in the random-phase approximation on r²SCAN's bands, its inverse range is 1.22 Å⁻¹.", "The search can still miss a lower structure. In 91 settled defects of a random sample, twelve further random starting structures at each charge that they held lowered the least energy at some Fermi level by over 0.1 eV in 11, in r²SCAN's first supercell. The median of those falls was 0.4 eV (17% of the gap), and the largest 1.9 eV. Counting unstable charges too, 27 of 424 states fell by over 0.1 eV. This record's values include no such further random structures.", "To scale any error here, 0.1 eV is 9.1% of this crystal's gap in HSE06. The tests and other runs of ours that the methods' notes cite mostly used earlier builds of the programs."], "on r²SCAN": ["Aligned by the mean electrostatic potential, HSE06's valence-band top lies 0.21 eV below r²SCAN's, and its conduction-band bottom 0.11 eV above r²SCAN's, whose gap is 0.78 eV with the supercell's settings. Unless it is said below, a deep level stays put while those edges move, so its depth changes by that edge's shift.", "With r²SCAN, VASP also relaxed the states that are stable or nearly so in a larger supercell, of 128 atoms whose images lie 15.7 Å apart, and corrected them likewise. That changed their energies by +0.36 eV at +1, +0.30 eV at 0 and +0.35 eV at −1. In that cell they and the perfect crystal were last relaxed with four k-points in place of one, which by itself changed their energies by up to 0.23 eV. The results include those changes, while the structures and the relaxation that follows a capture are the first cell's. Any other charge takes the change of the nearest one that was repeated. Counting from the valence-band top, the first cell alone gave (+1/0) at 0.38 eV; (0/−1) at 0.59 eV. A still larger cell might move the formation energy by up to as much again, either way.", "At a charge of −1, it has 2 Si at 1.70 to 1.77 Å and 1 Ge at 1.91 Å, and one Ge atom has moved 0.8 Å away from it. At a charge of 0, with one unpaired electron and 39% of the atoms' spin on one Ge, it has 2 Si at 1.73 Å and 1 Ge at 1.91 Å, and one Ge atom has moved 0.8 Å away from it. At a charge of +1, it has 2 Si at 1.74 Å and 1 Ge at 1.87 Å, and one Ge atom has moved 0.7 Å away from it.", "These energies put the crystal 14 meV per atom above its competing phases of other formulas, which is within the functional's error, so it is taken as level with them, which narrows the chemical potentials' range or fixes them. From its element at 0 K, whatever else that would form, it costs 2.23 eV less.", "At a charge of −1 the defect can capture a hole from the valence-band top, which frees 0.64 eV. The atoms then move, by 2.4 amu^½ Å in mass-weighted distance, and give 0.20 eV to phonons, so the emission peaks at 0.44 eV. The two states' parabolas cross 0.25 eV up, which is the classical barrier to capture without light. Any error in HSE06's gap passes into these energies. With the atoms held, the captured hole's level lies near its band as the supercell's own run has that, which needn't be at the edge from which these energies count. So it may be mixed with that band's states, which would weaken the forces, and the phonons' energy, the Huang–Rhys factor and any emission's width aren't settled. In our tests of an earlier version of this method in GaN, emission peaks were 0.15 to 0.9 eV too low, or 4 to 26% of its gap.", "With the Fermi level at the valence-band top, the formation energy is 7.14 eV at a charge of −2 and 8.31 eV at −3. By these runs those charges are never stable, and in a larger cell the defect may not keep them.", "N₂ is taken as no richer than at 1000 K and 1 bar, and all else is at 0 K.", "The chemical potentials rest on energies at 0 K in r²SCAN, by our DFT code, of the elements, the host and any competing phases, each relaxed within its symmetry and searched for lower magnetic states in small cells. Those phases were picked from lists of known and predicted crystals by earlier calculations and learned potentials' estimates, so one may have been missed. Unmeasured cells that seem to be only the host with a little of the guest weren't counted."], "on HSE06": ["Our DFT code then relaxed the perfect cell and five of the defect's structures in HSE06, on the same lattice. The perfect cell's atoms hardly moved. The valence-band top is the perfect cell's highest level, moved by HSE06's step from its k-point to the true top, and the gap of 1.1 eV is HSE06's by our DFT code.", "At each structure's end our DFT code searched for a lower electronic state, with the net spin free. The atoms were held in that search, so it can miss a state that is lower only once they have moved. For the states that count it found none more than 0.03 eV lower.", "With r²SCAN, VASP also relaxed the states that are stable or nearly so in a larger supercell, of 128 atoms whose images lie 15.7 Å apart, and corrected them likewise. That changed their energies by +0.36 eV at +1, +0.30 eV at 0 and +0.35 eV at −1. In that cell they and the perfect crystal were last relaxed with four k-points in place of one, which by itself changed their energies by up to 0.23 eV. HSE06 wasn't run in that cell, and its energies at those charges are given the same changes. Any other charge takes the change of the nearest one that was repeated.", "As the Fermi level rises through the gap, the defect's charge goes from +1 to 0, then −1. (+1/0) lies 0.35 eV above the valence-band top and 0.74 eV below the conduction-band bottom. (0/−1) lies 0.62 eV above the valence-band top and 0.47 eV below the conduction-band bottom.", "Counting from the valence-band top, the study from r²SCAN's energies, in the same gap, has (+1/0) at 0.32 eV; (0/−1) at 0.64 eV.", "At a charge of −1, it has 2 Si at 1.70 to 1.77 Å and 1 Ge at 1.90 Å, and one Ge atom has moved 0.8 Å away from it. At a charge of 0, with one unpaired electron, it has 2 Si at 1.73 Å and 1 Ge at 1.89 Å, and one Ge atom has moved 0.8 Å away from it. At a charge of +1, it has 2 Si at 1.74 Å and 1 Ge at 1.86 Å, and one Ge atom has moved 0.7 Å away from it.", "The defect's own relaxation in HSE06 gained 0.01 eV at +1, 0.01 eV at 0, 0.01 eV at −1, 0.00 eV at −2 and 0.00 eV at −3.", "At a charge of −1 the defect can capture a hole from the valence-band top, which frees 0.62 eV. The atoms then move, by 2.8 amu^½ Å in mass-weighted distance, and give 0.30 eV to phonons, so the emission peaks at 0.32 eV. By the forces that set off that motion, the phonons' mean energy is 35 meV, and so the Huang–Rhys factor is 8.6. That makes the band 0.24 eV wide at half its height in the cold, and 0.31 eV at 300 K. The two states' parabolas cross 0.09 eV up, which is the classical barrier to capture without light. Any error in HSE06's gap passes into these energies. Stiff modes rule the phonons' mean energy, so the Huang–Rhys factor is a lower bound. This hybrid's light, as it's calculated here, wasn't checked against measurement."], "on DD-RSH-CAM": ["Our DFT code then relaxed the perfect cell and five of the defect's structures in DD-RSH-CAM, on the same lattice. The perfect cell's atoms hardly moved. The valence-band top is the perfect cell's highest level, moved by DD-RSH-CAM's step from its k-point to the true top, and the gap of 1.0 eV is DD-RSH-CAM's by our DFT code. DD-RSH-CAM's share of exact exchange falls from 100% at short range to 8% at long range, which is the inverse of the crystal's electronic permittivity, and is half way between at 0.4 Å.", "At each structure's end our DFT code searched for a lower electronic state, with the net spin free. The atoms were held in that search, so it can miss a state that is lower only once they have moved. For the states that count it found none more than 0.03 eV lower.", "With r²SCAN, VASP also relaxed the states that are stable or nearly so in a larger supercell, of 128 atoms whose images lie 15.7 Å apart, and corrected them likewise. That changed their energies by +0.36 eV at +1, +0.30 eV at 0 and +0.35 eV at −1. In that cell they and the perfect crystal were last relaxed with four k-points in place of one, which by itself changed their energies by up to 0.23 eV. DD-RSH-CAM wasn't run in that cell, and its energies at those charges are given the same changes. Any other charge takes the change of the nearest one that was repeated.", "As the Fermi level rises through the gap, the defect's charge goes from +1 to 0, then −1. (+1/0) lies 0.33 eV above the valence-band top and 0.68 eV below the conduction-band bottom. (0/−1) lies 0.59 eV above the valence-band top and 0.41 eV below the conduction-band bottom.", "Counting from the valence-band top, the study from r²SCAN's energies, in HSE06's gap of 1.1 eV, has (+1/0) at 0.32 eV; (0/−1) at 0.64 eV. That puts (+1/0) 0.77 eV and (0/−1) 0.46 eV below HSE06's conduction-band bottom.", "At a charge of −1, it has 2 Si at 1.69 to 1.76 Å and 1 Ge at 1.88 Å, and one Ge atom has moved 0.8 Å away from it. At a charge of 0, with one unpaired electron, it has 2 Si at 1.72 Å and 1 Ge at 1.89 Å, and one Ge atom has moved 0.8 Å away from it. At a charge of +1, it has 2 Si at 1.73 Å and 1 Ge at 1.86 Å, and one Ge atom has moved 0.7 Å away from it.", "The defect's own relaxation in DD-RSH-CAM gained 0.02 eV at +1, 0.03 eV at 0, 0.03 eV at −1, 0.02 eV at −2 and 0.02 eV at −3.", "At a charge of −1 the defect can capture a hole from the valence-band top, which frees 0.59 eV. The atoms then move, by 2.8 amu^½ Å in mass-weighted distance, and give 0.27 eV to phonons, so the emission peaks at 0.33 eV. By the forces that set off that motion, the phonons' mean energy is 34 meV, and so the Huang–Rhys factor is 7.8. That makes the band 0.22 eV wide at half its height in the cold, and 0.29 eV at 300 K. The two states' parabolas cross 0.10 eV up, which is the classical barrier to capture without light. Any error in DD-RSH-CAM's gap passes into these energies. Stiff modes rule the phonons' mean energy, so the Huang–Rhys factor is a lower bound. This hybrid's light, as it's calculated here, wasn't checked against measurement."]}, "run_times": ["HSE06 single point, with a search for lower states, in our DFT code (54 atoms): 201 s on 8 vCPUs (AMD EPYC).", "HSE06 relaxation, with a search for lower states, in our DFT code, 2 runs (54 to 55 atoms): 202 to 1,016 s each on 8 vCPUs (AMD EPYC, Intel Xeon).", "HSE06 band edges of the host in our DFT code (2 atoms): 6 s on 16 vCPUs (AMD EPYC).", "HSE06 relaxation, with a search for lower states, in our DFT code, 5 runs (55 atoms): 16 to 32 s each on one H200.", "DD-RSH-CAM single point, with a search for lower states, in our DFT code (54 atoms): 271 s on 8 vCPUs (AMD EPYC).", "DD-RSH-CAM relaxation, with a search for lower states, in our DFT code, 2 runs (54 to 55 atoms): 125 to 2,913 s each on 8 vCPUs (AMD EPYC, Intel Xeon).", "DD-RSH-CAM band edges of the host in our DFT code (2 atoms): 12 s on 16 vCPUs (AMD EPYC).", "DD-RSH-CAM relaxation, with a search for lower states, in our DFT code, 5 runs (55 atoms): 20 to 33 s each on one H200.", "HSE06 single point, with a search for lower states, in our DFT code (55 atoms): 17 s on one H200.", "DD-RSH-CAM single point, with a search for lower states, in our DFT code (55 atoms): 27 s on one H200.", "HSE06 single point of a reference in our DFT code (2 atoms): 8 s on 8 vCPUs (AMD EPYC).", "r²SCAN single point, with a search for lower states, in our DFT code, 4 runs (54 to 55 atoms): 61 to 106 s each on 8 vCPUs (Intel Xeon).", "r²SCAN single point of a reference in our DFT code (2 atoms): 3 s on 8 vCPUs (AMD EPYC).", "G₀W₀ of the host in our DFT code (2 atoms): 8 s on 16 vCPUs (AMD EPYC).", "G₀W₀ of a doped supercell in our DFT code, 2 runs (55 atoms): 100 to 127 s each on 16 vCPUs (Intel Xeon)."]}